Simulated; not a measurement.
{"property": "capture of carriers at a defect's level", "host": "monoclinic HfO₂", "formula": "HfO2", "space_group": "P2_1/c", "defect": "Mn on a site of Hf", "symbol": "Mn_Hf", "level": "(+2/+1)", "series": ["Capture at the levels of Mn_Hf in monoclinic HfO₂", "Capture at the (+2/+1) level of Mn_Hf in monoclinic HfO₂, alone and with a neighbouring defect", "Capture at the (+2/+1) level of defects on a site of Hf in monoclinic HfO₂", "Capture at the (+2/+1) level of Mn on a cation's site, in several hosts"], "method": "Every value is calculated by DFT, and not measured, in our plane-wave PAW DFT code. Each is under its method's name: the screened hybrid HSE06; DD-r²SCAN, which is r²SCAN with a share of 1/ε∞ = 0.22 of unscreened exact exchange; the middle-range hybrid HISS; or plain r²SCAN, whose gap is too narrow. The cell has 144 sites, on r²SCAN's lattice, with one mean-value k-point and smooth cutoffs centred on 510 eV (HSE06 and HISS) and 540 eV (DD-r²SCAN and r²SCAN). Each charge's start came from a search of many sites, shapes and spins in r²SCAN and HSE06. HSE06 relaxed those starts. To find two states that a downhill path joins, one charge's structure is then given the other charge and relaxed. Each method relaxed both states at those spins, and followed each along the line through the minima, with closed shells kept unpolarised. Lower electronic states were searched for at both minima's structures, and not at the other points. The points take a looser SCF tolerance than the default, which moved a test's energy by under 0.2 meV. Where the carrier leaves its orbital on the defect, the difference of the two curves is extended as a straight line. Levels have Kumagai and Oba's correction (Phys. Rev. B 89, 195205), and count from that method's own band edges. The ions beyond the cell are added, as a second vibration that a point charge displaces, to the relaxation energies, Huang–Rhys factors, light, barriers and cross-sections. Cross-sections follow Alkauskas, Yan and Van de Walle (Phys. Rev. B 90, 075202), on each method's anharmonic curves. All take HSE06's electron–phonon coupling with the bands within 26 meV of the edge, uncorrected for the cell's charge, and a point charge's Sommerfeld factor at HSE06's harmonic mean mass. That analysis is by our own code. There is no spin–orbit coupling, dispersion term, vibrational entropy or narrowing of the gap by vibrations.", "lab_check": {"result": "This kind missed most of the marks that were set before it was compared with measurements. Only its levels passed. The figures are HSE06's, mostly for Si, Ge and GaN, and no gate oxide or silicon nitride was checked.", "levels": "Passed in HSE06 and DD-r²SCAN, and missed in the other two. 55 of 57 were found, and missed by 0.13 eV on average (10% of the gap), and by up to 0.67. DD-r²SCAN's missed by 0.13, HISS's by 0.18 and r²SCAN's by 0.28. Differences within a host missed by 0.14 eV, which is 90% of their mean size, though those over 0.2 eV had the right sign in 93% of pairs. The only three in oxides (Ga₂O₃ and ZnO) were all about 0.4 eV too shallow (34 to 71% of their depth). HSE06's gaps of GaN and AlN are 8% too narrow, and the other hybrids' 5 to 16% too wide. Oxides' gaps may be further off.", "relaxation_energies": "Missed. 20 were too large by 0.17 eV on average (53% of the measured mean), as an offset and not a factor, and the other hybrids' were larger still. In GaN about 0.07 eV of that comes from how the measured ones are defined. Changes within a host were good to 28%, and those over 0.1 eV had the right sign in 96% of pairs. Ten phonon energies were 37% too low, largely as they leave out the ions beyond the cell.", "light": "Missed. All 16 energies were too low, by 0.45 eV on average (17%; DD-r²SCAN's missed by 12% and HISS's by 11%) and by up to 1.3 in ZnO, though changes over 0.2 eV within a host all had the right sign. Ten widths in GaN were within 11% on average, but their order was unreliable.", "cross_sections": "Missed badly. 30 of 44 got a value. The 16 that release under three times their relaxation energy were off by a median factor of 10, and by up to 10⁵. The other 14 were off by a median factor of about 6,000, and by up to 10¹⁰ or more, nearly all too low, as were all 7 at attractive centres.", "barriers": "Missed. The cross-sections' own had a value for only 11, which missed by 0.02 eV on average, or as much as their size. Of the 16 classical barriers on the curves, 8 were under 0.1 eV, and the rest were 0.12 to 2.3 eV. So a high barrier or a small cross-section here doesn't show that the real capture is slow."}, "known_error": "A random sample, of 69 levels of 25 defects, was repeated in HSE06 in a cell about twice as large, at one k-point. In gaps over 2 eV the levels moved by 0.3% of the gap on average, the relaxation energies by 1.5% of their mean and the barriers by 5% of theirs. In narrower gaps those were 1.3%, 7% and 27%, the last mostly in a few cases. Cross-sections typically moved under twofold, but at worst by over 10⁵ (in Ge). By the later, fuller set of those repeats, about one in nine distances between the minima, and one in seven Huang–Rhys factors, moved by 10% or more. Searching 26 crossings in all coordinates changed their barriers by about 20% of their mean, and lowered 5 by over 0.1 eV. In a small cell, VASP's HSE06 repeated 172 sums of the two relaxation energies to 0.3% of their mean in the wider gaps, and to 0.5% in the narrower. In one more it ended in another electronic state, and was 55% higher. A barrier that rests on an extended curve is rough. Searching 47 defects again, with three times the random moves, found a state that was over 0.1 eV lower at 5 of their 154 stable charges (3%), all in oxides.", "definitions": "Q is the mass-weighted distance along the straight line from the higher charge's minimum (x = 0) to the lower's (x = 1). A charge's relaxation energy is its energy at the other's structure above its own minimum. Its phonon energy is from the cell's curvature along Q about that minimum, and its Huang–Rhys factor counts the phonons in its relaxation. A barrier on the curves is the least classical energy at which the two states meet, with the carrier at its band's edge. Tunnelling or a crossing off the line can make a real activation energy far lower, and a repulsive centre's field adds to it. Marcus's is (released − λ)²/4λ, for the mean relaxation energy λ, where the two are within twofold. A capture is inverted if it releases more than the final charge's relaxation energy. Light's energies are vertical ones, between the level and that band's edge. They're given where they lie in the gap and both charges keep the carrier on the defect, and don't show that it glows. A width is at half height, for a Gaussian. It takes one vibration along the line for all those in the cell, and so is narrower than they would give wherever soft and stiff ones both take part. A cross-section is for direct capture by many phonons alone, into one final structure, and is the coefficient over √(3kT/m), with the density-of-states mass. It leaves out capture through excited or hydrogen-like states, other vibrations, Auger capture and light, so a real one can be far larger. The carrier is taken to be in its band, though many oxides trap holes by themselves. A host's atom between the sites, with an empty site beside it, has sometimes just swung aside by about 1 Å, with its bonds whole. A small v is a vacancy.", "notes_with_values_in_HSE06_unless_they_name_another_method": ["In this host HSE06 traps a hole with no defect, about 0.11 eV from its band's edge. So a defect binds one only by as much as its level is deeper than that.", "Some of these results are doubtful; see the notes after them."], "band_gap_eV": {"HSE06": 5.72, "DD-r²SCAN": 6.58, "HISS": 6.58, "r²SCAN": 4.59}, "level_above_valence_band_eV": {"HSE06": 0.28, "DD-r²SCAN": 0.78, "HISS": 0.81}, "distance_between_the_minima_u½Å": {"HSE06": 3.18, "DD-r²SCAN": 3.38, "HISS": 3.54}, "longest_move_of_an_atom_Å": {"HSE06": 0.16, "DD-r²SCAN": 0.17, "HISS": 0.18}, "part_of_each_relaxation_energy_from_ions_beyond_the_cell_eV": 0.28, "states": [{"charge": 2, "net_spin_μB": 5, "structure_in_HSE06": "One Mn lies 0.39 Å from a 7-fold site of Hf, with 6 O at 1.82 to 2.04 Å.", "relaxation_is_a_rough_one_from_an_extended_curve_in": "HSE06 and DD-r²SCAN", "relaxation_energy_eV": {"HSE06": 0.89, "DD-r²SCAN": 1.1, "HISS": 1.25}, "phonon_energy_meV": {"HSE06": 25, "DD-r²SCAN": 25, "HISS": 26}, "Huang_Rhys_factor": {"HSE06": 28.0, "DD-r²SCAN": 35.0, "HISS": 40.0}}, {"charge": 1, "net_spin_μB": 4, "structure_in_HSE06": "One Mn lies 0.30 Å from a 7-fold site of Hf, with 6 O at 1.83 to 2.06 Å.", "relaxation_energy_eV": {"HSE06": 1.01, "DD-r²SCAN": 1.13, "HISS": 1.24}, "phonon_energy_meV": {"HSE06": 26, "DD-r²SCAN": 26, "HISS": 26}, "Huang_Rhys_factor": {"HSE06": 31.0, "DD-r²SCAN": 36.0, "HISS": 40.0}}], "electron_capture": {"reaction": "Mn_Hf(+2) + e⁻ → Mn_Hf(+1)", "centre": "attractive", "energy_released_eV": {"HSE06": 5.44, "DD-r²SCAN": 5.8, "HISS": 5.76}, "barrier_rests_on_an_extended_curve_in": "HSE06, DD-r²SCAN and HISS", "barrier_on_the_curves_eV": {"HSE06": "over 2.5", "DD-r²SCAN": "over 2.5", "HISS": "over 2.5"}, "Marcus's_barrier_eV": {"HSE06": "over 2.5", "DD-r²SCAN": "over 2.5", "HISS": "over 2.5"}, "emitted_light_eV": {"HSE06": 4.43, "DD-r²SCAN": 4.67, "HISS": 4.52}, "its_width_at_0_K_eV": {"HSE06": 0.45, "DD-r²SCAN": 0.48, "HISS": 0.5}, "doubts_on_the_cross_section": "In HSE06 the capture releases over three times its relaxation energy, where one vibration gives far too little, and other routes usually take over. The coupling along the line is very weak, as it is where symmetry forbids it, so other vibrations, or a band just past the edge, may carry the capture. An attractive centre often captures much faster through its hydrogen-like states.", "direct_multiphonon_cross_section_at_300_K_cm²": {"HSE06": "under 1e-24", "DD-r²SCAN": "under 1e-24", "HISS": "under 1e-24"}, "in_HSE06": {"coupling_eV_per_u½Å": 0.0034, "coupling_taken_at": "Mn_Hf(+2)", "Sommerfeld_factor_at_300_K": 21.0}}, "hole_capture": {"reaction": "Mn_Hf(+1) + h⁺ → Mn_Hf(+2)", "centre": "repulsive", "energy_released_eV": {"HSE06": 0.28, "DD-r²SCAN": 0.78, "HISS": 0.81}, "barrier_rests_on_an_extended_curve_in": "DD-r²SCAN", "barrier_on_the_curves_eV": {"DD-r²SCAN": 0.03, "HISS": 0.04}, "Marcus's_barrier_eV": {"HSE06": 0.12, "DD-r²SCAN": 0.03, "HISS": 0.04}, "absorbed_light_that_frees_the_carrier_eV": {"HSE06": 1.29, "DD-r²SCAN": 1.91, "HISS": 2.05}, "direct_multiphonon_cross_section_at_300_K_cm²": {"HSE06": 6.9e-19, "DD-r²SCAN": 3.5e-17, "HISS": 1.9e-17}, "its_range_among_the_hybrids_in_decades": 1.7, "in_HSE06": {"coupling_eV_per_u½Å": 0.039, "coupling_taken_at": "Mn_Hf(+2)", "Sommerfeld_factor_at_300_K": 0.0014, "coefficient_at_300_K_cm³_per_s": 4.6e-12, "cross_section_cm²": {"150 K": 1.1e-20, "450 K": 4.8e-18}, "its_activation_energy_near_300_K_eV": 0.14}}, "agreement_between_methods": {"the_level_lies": {"in the gap's lower half": "HSE06, DD-r²SCAN and HISS"}, "the_lower_barrier_on_the_curves_is": {"the hole's": "HSE06, DD-r²SCAN and HISS"}, "the_electron's_capture_is": {"inverted": "HSE06, DD-r²SCAN and HISS"}, "the_hole's_capture_is": {"not inverted": "HSE06, DD-r²SCAN and HISS"}, "range_of_λ_among_the_hybrids_as_percent_of_its_mean": 27}, "atoms_in_HSE06": {"orbital_that_takes_the_carrier": "By Löwdin's projections at x = 0.5 and one k-point, which can make like atoms differ, it has 64% on O6 (mostly p), 8% on O1 (mostly p) and 6% on O8 (mostly p), and 3% on the half of the atoms that is furthest from the defect.", "bonds_and_near_distances_that_change_most_Å_from_+2_to_+1": ["Hf2–O6 2.388 → 2.239", "Hf1–O6 2.293 → 2.155", "O3–Mn1 1.869 → 2.000", "O6–Mn1 2.042 → 1.922", "Hf2–O10 2.093 → 2.175", "Hf2–O9 2.173 → 2.251"], "columns": "atom | place at x = 0, in Å from the defect's middle | move to x = 1, in Å | moments at x = 0 and 1, in μB | Bader charges likewise", "nearest_atoms": ["Mn1 | 0.00 0.00 0.00 | 0.09 0.11 -0.07 | 2.85 2.91 | 2.07 2.07", "O1 | 1.60 -0.86 -0.04 | 0.03 0.00 0.01 | 0.11 0.04 | -1.19 -1.22", "O2 | 0.69 0.80 1.53 | 0.03 0.03 -0.01 | 0.03 -0.01 | -1.21 -1.22", "O3 | -1.00 -1.30 0.89 | 0.01 0.01 -0.02 | 0.00 -0.01 | -1.28 -1.32", "O4 | -1.48 1.22 0.50 | 0.00 0.03 0.02 | 0.05 0.02 | -1.31 -1.33", "O5 | -0.72 -0.96 -1.61 | 0.02 0.00 -0.04 | 0.10 0.09 | -1.28 -1.30", "O6 | 0.97 1.49 -1.01 | -0.03 0.05 -0.01 | 0.83 0.06 | -0.78 -1.25", "O7 | -1.36 1.41 -2.17 | -0.04 0.00 0.01 | 0.71 0.70 | -0.88 -0.89", "Hf1 | 0.40 2.41 -3.03 | 0.01 -0.08 0.07 | 0.01 0.01 | 2.77 2.77", "O8 | 1.57 0.87 -3.61 | 0.03 0.00 -0.07 | 0.05 0.00 | -1.33 -1.35", "Hf2 | 2.94 2.81 -0.74 | -0.13 -0.07 0.00 | 0.01 0.01 | 2.77 2.78", "O9 | 4.01 3.83 0.85 | -0.03 -0.02 0.01 | 0.00 0.00 | -1.40 -1.40", "O10 | 4.42 3.91 -1.73 | -0.04 -0.03 0.01 | 0.00 0.00 | -1.39 -1.40"]}, "curves_in_HSE06": {"columns": "x | Q in u½Å | the cell's energy in eV above its own minimum, of Mn_Hf(+2) | of Mn_Hf(+1). Brackets mark a point that the curve leaves out, as one charge's electrons are changing their state there or before it, and a dash one that wasn't obtained.", "points": ["-1.78 | -5.66 | 2.605 | –", "-1.32 | -4.19 | 1.406 | –", "-0.88 | -2.79 | 0.608 | –", "-0.44 | -1.40 | 0.151 | (1.256)", "0.00 | 0.00 | 0.000 | 0.724", "0.25 | 0.79 | 0.046 | 0.425", "0.50 | 1.59 | 0.175 | 0.195", "0.75 | 2.38 | 0.361 | 0.050", "1.00 | 3.18 | (0.480) | 0.000", "1.42 | 4.52 | (0.619) | 0.151", "1.83 | 5.83 | (1.051) | 0.614", "2.24 | 7.13 | (1.818) | 1.416", "2.66 | 8.45 | (2.986) | 2.619"]}, "host_crystal": {"primitive_cell_Å": ["5.1136 0.0000 -0.0068", "0.0000 5.1816 0.0000", "-0.8647 0.0000 5.2237"], "supercell_matrix": [[-1, 2, -1], [1, 2, 1], [2, -1, -1]], "nearest_image_Å": 12.4, "means_over_directions_in_r²SCAN": {"optical_permittivity": 4.55, "static_permittivity": 17.6, "mean_longitudinal_optical_phonon_meV": 83}, "masses_of_one_band_and_valley_in_HSE06": {"electron": {"density_of_states": 1.6, "harmonic_mean": 1.3}, "hole": {"density_of_states": 3.1, "harmonic_mean": 2.7}}}, "notes_on_the_results": {"notes_with_values_in_HSE06_unless_they_name_another_method": ["In the search for starts Mn_Hf(+1) had another spin within 0.1 eV, so its spin is undecided.", "In r²SCAN a carrier spread over the cell on relaxing, so there are no values.", "With no defect, this host traps two holes in HSE06 as an O–O bond, and this level is little deeper than that, if at all. "]}, "run_times": ["HSE06 relaxation and search for lower electronic states in our DFT code, 3 runs (144 atoms): 33 to 41 s each on one H200.", "HSE06 in our DFT code: both charges' relaxations, the points of both curves, and the searches for lower electronic states (144 atoms): 308 s on one H200.", "HSE06 relaxation of the perfect supercell, and band edges in the primitive cell, in our DFT code (144 atoms): 19 s on one H200.", "HSE06 electron–phonon couplings with the band edges in our DFT code (144 atoms): 115 s on one H200.", "DD-r²SCAN in our DFT code: both charges' relaxations, the points of both curves, and the searches for lower electronic states (144 atoms): 389 s on one H200.", "DD-r²SCAN relaxation of the perfect supercell, and band edges in the primitive cell, in our DFT code (144 atoms): 17 s on one H200.", "HISS in our DFT code: both charges' relaxations, the points of both curves, and the searches for lower electronic states (144 atoms): 425 s on one H200.", "HISS relaxation of the perfect supercell, and band edges in the primitive cell, in our DFT code (144 atoms): 49 s on one H200.", "r²SCAN in our DFT code: both charges' relaxations, the points of both curves, and the searches for lower electronic states (144 atoms): 1,188 s on 32 vCPUs (AMD EPYC).", "r²SCAN relaxation of the perfect supercell, and band edges in the primitive cell, in our DFT code (144 atoms): 20 s on 32 vCPUs (AMD EPYC)."]}